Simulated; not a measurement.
{"formula": "Fr2NaRhF6", "space_group": "Fm-3m", "property": "band gap under pressure", "method": {"name": "r²SCAN, from cells of slightly less and more volume with the shape and atoms relaxed, at 0 K", "program": "dft", "known_error": "In our tests of r²SCAN on nine mostly stiff crystals without moments, the gap's dE/d ln V was on average 1.0 eV from the measured one and its dE/dP 7 meV per GPa, though a soft crystal's error per GPa can be many times that."}, "notes": ["The slopes leave out spin–orbit coupling, which can change them.", "The remaining notes are on the crystal's structure and ground state.", "Nearly all the compounds of Fr from which the hull is built are copies of like elements' compounds, so a missing competing phase is likelier than usual.", "In our tests on compounds of Rh, Ir, Pd, Pt or Au with oxygen or a halogen, the gap in r²SCAN was typically 30 to 50% narrower than HSE06's, which may itself be too wide.", "With spin–orbit coupling a gap in r²SCAN is usually too narrow, so it needn't be nearer the real one than the gap without."], "caution": "Some of these results are doubtful; see the notes after them.", "structure": {"cell": {"a": 8.871}, "sites": [["Fr", "8c", 0.25, 0.25, 0.25], ["Na", "4a", 0, 0, 0], ["Rh", "4b", 0.5, 0.5, 0.5], ["F", "24e", 0.2738, 0, 0]], "relaxed_in": "r²SCAN", "starting_structure": "a guess, made by putting other elements into another crystal's structure, with its cell estimated from like compounds, by learned potentials and a fit to DFT's volumes"}, "values": {"gap_slope_with_pressure_meV_per_GPa": 19.7, "gap_slope_with_log_volume_eV": -0.81, "least_direct_gap_slope_with_log_volume_eV": -0.81, "hydrostatic_bulk_modulus_GPa": 40.9}, "ground_state": {"method": "r²SCAN", "program": "dft", "energy_above_hull_meV_per_atom": 0, "band_gap_eV": 2.51, "band_gap_with_spin_orbit_eV": 2.41, "magnetic_order": "none"}, "notes_on_the_results": {"notes": ["With 2% less and more volume (steps of 0.02 in ln V), and the shape and atoms relaxed, the pressure changes by +0.86 and −0.77 GPa, which is a bulk modulus of 40.9 GPa.", "The r²SCAN gap changes by +17 meV when squeezed and by −16 meV when stretched, so dE/d ln V is −0.81 eV and dE/dP is 19.7 meV per GPa.", "The gap stays direct, so the least direct gap has nearly the same slope.", "A slope of under 1 eV in the volume is within the method's error, so even its sign is unsure."]}, "run_times": {"this_property": ["r²SCAN relaxation in a fixed cell, 3 runs (10 atoms, 6×6×6 k-mesh): from 25 s (2 steps) to 35 s (3 steps) on 4 vCPUs (Intel Xeon), summing to 94 s.", "r²SCAN single point with band energies, 3 runs (10 atoms, 4×4×4 k-mesh, bands at 22 k-points): 9 to 10 s each on 4 vCPUs (Intel Xeon), summing to 29 s.", "Together these used 8.2 vCPU-minutes."]}}